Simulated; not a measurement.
{"formula": "Rh5In4Sn", "space_group": "P4/mmm", "property": "Bader charges", "method": {"name": "r²SCAN, with Bader's analysis of the density", "program": "our DFT code", "known_error": "In our tests on over 100 crystals, our DFT code's and VASP's mean charges of an element differed by 0.01 e in the median, and by about 0.3 e at most, in perchlorates, where our DFT code's match a calculation with all the electrons."}, "notes": ["A Bader charge is not an oxidation state: in a salt it's usually smaller, and in an alloy it also counts how the atoms share the space.", "Our own script averages the atoms' charges, and gives any maximum of the density on a bond between two like atoms of a non-metal or metalloid to those atoms.", "Electrons between the atoms, as in an electride, count as an atom's unless the density has a maximum there.", "The values leave out spin–orbit coupling."], "structure": {"cell": {"a": 3.12, "c": 17.01}, "sites": [["Rh", "1a", 0, 0, 0], ["Rh", "2g", 0, 0, 0.1984], ["Rh", "2g", 0, 0, 0.4027], ["In", "2h", 0.5, 0.5, 0.099], ["In", "2h", 0.5, 0.5, 0.2976], ["Sn", "1d", 0.5, 0.5, 0.5]], "relaxed_in": "r²SCAN", "starting_structure": "a calculated one from the Alexandria database"}, "values": {"mean_charges_e": {"Rh": -0.69, "In": 0.68, "Sn": 0.73}, "mean_basin_volumes_Å3": {"Rh": 17.9, "In": 15.1, "Sn": 15.4}}, "ground_state": {"method": "r²SCAN", "program": "our DFT code", "energy_above_hull_meV_per_atom": 31, "magnetic_order": "none"}, "run_times": {"this_property": ["Our DFT code, r²SCAN single point with Bader charges (10 atoms, 484 k-points): 25 s on 4 vCPUs (AMD EPYC)."]}}